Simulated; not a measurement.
{"formula": "BaO", "space_group": "P6_3/mmc", "property": "Seebeck coefficient against doping and temperature", "of": {"carriers": "electrons"}, "method": {"name": "Boltzmann equation at a constant relaxation time, on HSE06's bands with spin–orbit coupling, as our own script fitted them to its levels and r²SCAN's", "program": "The DFT code and BoltzTraP2 26.3.1", "known_error": "In our only tests with gaps over 1 eV in r²SCAN, on three oxides and TiCoSb, whose gaps reach 2.2 eV, it fell short of all 14 measured coefficients, typically by a third."}, "notes": ["BoltzTraP2 interpolated the bands from 135 k-points that symmetry leaves distinct, and misses further points near the edges by about 1 meV.", "Each mass is that of one parabolic band with as many electrons and the same conductivity or Seebeck coefficient.", "The values without an axis are for grains of all orientations side by side.", "While one sign of carrier conducts, the coefficient depends on how the relaxation time changes with energy, and not on its length. The second set of values has scattering in proportion to the density of states, which in doped crystals missed measurements by more, nearly always falling short, and sometimes had the wrong sign.", "Doping only moves the Fermi level in the static crystal's bands, which is crude at 10²¹ per cm³. Phonon drag and polarons are left out, and whether the crystal can be so doped or so heated isn't calculated.", "The remaining notes are on the crystal's structure and ground state.", "The gap in r²SCAN+rVV10 is typically 20 to 30% too narrow, by our tests."], "values": {"net_doping_per_cm3": [1e+18, 1e+19, 1e+20, 1e+21], "seebeck_coefficient_microvolt_per_K": {"300 K": [-383, -195, -72, -33], "600 K": [-492, -299, -149, -67], "900 K": [-578, -383, -213, -98]}, "seebeck_coefficient_with_scattering_by_density_of_states_microvolt_per_K": {"300 K": [-333, -151, -15, -18], "600 K": [-419, -225, -57, -29], "900 K": [-476, -280, -103, -38]}, "seebeck_coefficient_by_axis_microvolt_per_K": {"a": {"300 K": [-384, -195, -70, -33], "600 K": [-491, -298, -145, -66], "900 K": [-574, -379, -208, -98]}, "c": {"300 K": [-382, -194, -76, -35], "600 K": [-497, -304, -159, -68], "900 K": [-588, -394, -224, -99]}}, "conductivity_over_relaxation_time_1e18_per_ohm_m_s": {"300 K": [0.067, 0.66, 6.3, 50], "600 K": [0.064, 0.63, 6.0, 49], "900 K": [0.06, 0.6, 5.7, 49]}, "conductivity_over_relaxation_time_by_axis_1e18_per_ohm_m_s": {"a": {"300 K": [0.075, 0.74, 7.1, 52], "600 K": [0.072, 0.71, 6.6, 52], "900 K": [0.066, 0.66, 6.2, 51]}, "c": {"300 K": [0.05, 0.5, 4.7, 45], "600 K": [0.049, 0.48, 4.7, 45], "900 K": [0.047, 0.47, 4.6, 44]}}, "fermi_level_above_the_conduction_band_bottom_eV": {"300 K": [-0.05, 0.02, 0.17, 0.46], "600 K": [-0.16, -0.03, 0.14, 0.45], "900 K": [-0.3, -0.11, 0.1, 0.43]}, "conductivity_mass_in_electron_masses": {"300 K": [0.42, 0.43, 0.45, 0.57], "600 K": [0.44, 0.44, 0.47, 0.57], "900 K": [0.47, 0.47, 0.49, 0.58]}, "seebeck_mass_in_electron_masses": {"300 K": [0.42, 0.43, 0.53, 1.1], "600 K": [0.49, 0.51, 0.65, 1.1], "900 K": [0.64, 0.65, 0.77, 1.2]}, "highest_power_factor_over_relaxation_time_1e10_W_per_m_K2_s": {"300 K": 6.3, "600 K": 22, "900 K": 47}, "doping_at_that_power_factor_per_cm3": {"300 K": 4e+20, "600 K": 7e+20, "900 K": 1e+21}, "seebeck_coefficient_at_that_power_factor_microvolt_per_K": {"300 K": -53, "600 K": -80, "900 K": -98}, "with_a_coefficient_of_at_least_100_microvolt_per_K": {"highest_power_factor_over_relaxation_time_1e10_W_per_m_K2_s": {"300 K": 2.8, "600 K": 21, "900 K": 47}, "doping_at_that_power_factor_per_cm3": {"300 K": 3e+19, "600 K": 4e+20, "900 K": 9e+20}, "seebeck_coefficient_at_that_power_factor_microvolt_per_K": {"300 K": -119, "600 K": -101, "900 K": -101}}, "gap_of_these_bands_eV": 3.46}, "structure": {"cell": {"a": 4.519, "c": 5.552}, "sites": [["Ba", "2c", "1/3", "2/3", 0.25], ["O", "2d", "1/3", "2/3", 0.75]], "relaxed_in": "r²SCAN+rVV10", "starting_structure": "a calculated one from the Materials Project"}, "ground_state": {"method": "r²SCAN+rVV10", "program": "dft", "energy_above_hull_meV_per_atom": 69, "magnetic_order": "none"}, "notes_on_the_results": {"notes": ["The bands are r²SCAN's, corrected by a fit to HSE06's own levels at 60 k-points. Near the edges the fit misses a point that is left out of it by about 1 meV, on average.", "The bands have a gap of 3.46 eV, against a gap of 2.52 eV in r²SCAN with spin–orbit coupling.", "Within 0.3 eV of their bottom, the conduction bands have minima at Γ (one valley) and at K (2 valleys, 0.21 eV higher). Valleys with a barrier of under 15 meV between them count as one.", "The highest power factor is sought among the dopings of 10¹⁷ to 10²¹ per cm³ that give the coefficient the carriers' own sign, and leave the Fermi level within 0.5 eV of the gap. At 900 K it is still rising at one of those limits. At 300, 600 and 900 K its coefficient is under 100 μV/K in size, so the carriers' own conduction of heat would leave a poor thermoelectric.", "The remaining notes are on the crystal's structure and ground state.", "The crystal's relaxation began in space group P6_3mc with 4 atoms in the primitive cell, and ended within 0.03 Å of the higher symmetry of space group P6_3/mmc.", "The crystal lies 69 meV per atom above another structure of this formula, a measured one (COD 9008599) in space group Fm-3m."]}, "run_times": {"this_property": ["r²SCAN single point, 2 runs (4 atoms): 5 s (100 k-points) and 5 s (448 k-points) on 4 vCPUs (AMD EPYC).", "r²SCAN single point with band energies, 2 runs (4 atoms, 100 k-points): 6 s (bands at 6 k-points) and 7 s (bands at 72 k-points) on 4 vCPUs (AMD EPYC).", "r²SCAN+SOC single point with band energies, 5 runs (4 atoms, 100 k-points): from 7 s (bands at 7 k-points) to 21 s (bands at 89 k-points) on 4 vCPUs (AMD EPYC), summing to 57 s.", "Gaussian-process model of a hybrid's correction to the bands, 3 runs: 1 s each on 4 vCPUs (Intel Xeon), summing to 3 s.", "HSE06+SOC single point with band energies, 2 runs (4 atoms, 4×4×4 k-mesh, light settings): 38 s (bands at 20 k-points) and 41 s (bands at 28 k-points) on 16 vCPUs (AMD EPYC).", "BoltzTraP2, band interpolation and Boltzmann transport (4 atoms, 8 bands, 135 irreducible k-points): 6 s on 4 vCPUs (Intel Xeon).", "BoltzTraP2, band interpolation and search for valleys (4 atoms, 8 bands, 135 irreducible k-points): 3 s on 4 vCPUs (Intel Xeon).", "Together these used 27 vCPU-minutes."]}}